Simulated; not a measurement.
{"formula": "Y5Sb4P", "space_group": "I4/mmm", "property": "relaxed structure and formation energy", "method": {"name": "r²SCAN+rVV10", "program": "dft"}, "notes": ["A learned potential took the relaxation's first steps, and DFT finished it. No distortion of lower symmetry was looked for, except any that an order of spins or orbitals brings, so the crystal may be unstable against one.", "The values with spin–orbit coupling rest on a further run, with no atom moved. All the others leave it out.", "The hull is built from a list of measured and predicted phases of these elements, in the same method. Most of those were relaxed by a learned potential and then loosely by DFT, which in a few left the potential's cell as it was.", "In our tests the cohesive energies of 22 transition metals missed by 0.4 eV per atom on average, and a compound carries its elements' errors in proportion.", "The states at the Fermi level are averaged over about 0.1 eV.", "A label such as Y1 counts that element's sites, in the structure's order.", "Our list of phases has no other structure of this formula, so none was compared."], "values": {"formation_energy_eV_per_atom": -1.456, "energy_above_hull_meV_per_atom": 45, "cohesive_energy_eV_per_atom": 5.1, "band_gap_eV": 0.0, "states_at_fermi_level_per_eV_per_atom": 0.11, "unenhanced_sommerfeld_coefficient_mJ_per_K2_per_mol_of_atoms": 0.25, "density_g_per_cm3": 5.66, "volume_Å3_per_atom": 28.22, "magnetic_order": "none", "formation_energy_with_spin_orbit_eV_per_atom": -1.458, "band_gap_with_spin_orbit_eV": 0.0, "states_at_fermi_level_with_spin_orbit_per_eV_per_atom": 0.12, "dimensions_of_bonding": 3, "is_polar": false, "nearest_neighbours_Å": {"Y–P": 2.82, "Y–Sb": 3.01}, "neighbours": {"Y1": "2 Sb at 3.01 Å and 4 P at 3.05 Å", "Y2": "6 Sb (4 at 3.05, 1 at 3.08 and 1 at 3.10 Å) [octahedron]", "Y3": "1 P at 2.82 Å and 5 Sb (4 at 3.05 and 1 at 3.18 Å)", "Sb1": "6 Y (1 at 3.01, 4 at 3.05 and 1 at 3.08 Å) [octahedron, angles 87 to 93°]", "Sb2": "6 Y (4 at 3.05, 1 at 3.10 and 1 at 3.18 Å) [octahedron]", "P": "6 Y (2 at 2.82 and 4 at 3.05 Å) [PY₆ octahedron]"}, "lowest_mixture_of_other_formulas": [{"formula": "YSb", "space_group": "Fm-3m", "share_of_atoms": 0.8, "formation_energy_eV_per_atom": -1.405, "structure_is_from": "the Materials Project"}, {"formula": "YP", "space_group": "Fm-3m", "share_of_atoms": 0.2, "formation_energy_eV_per_atom": -1.885, "structure_is_from": "the Materials Project"}], "energy_above_that_mixture_meV_per_atom": 45}, "structure": {"cell": {"a": 4.31, "c": 30.385}, "sites": [["Y", "2a", 0, 0, 0], ["Y", "4e", 0, 0, 0.2004], ["Y", "4e", 0, 0, 0.407], ["Sb", "4e", 0, 0, 0.0991], ["Sb", "4e", 0, 0, 0.3025], ["P", "2b", 0, 0, 0.5]], "relaxed_in": "r²SCAN+rVV10", "before_relaxation": {"source": "a calculated one from the Alexandria database", "space_group": "I4/mmm", "cell": {"a": 4.329, "c": 30.503}, "sites": [["Y", "2a", 0, 0, 0], ["Y", "4e", 0, 0, 0.2007], ["Y", "4e", 0, 0, 0.4077], ["Sb", "4e", 0, 0, 0.0993], ["Sb", "4e", 0, 0, 0.3029], ["P", "2b", 0, 0, 0.5]]}}, "notes_on_the_results": {"notes": ["Through its 4 P, Y1 shares edges with 4 Y, and corners with 12 Y (Y–P–Y 90 to 180°). Through its 1 P, Y3 shares corners with 5 Y (Y–P–Y 90 to 180°). That count leaves out Sb.", "The formation energy is relative to hcp Y (ferromagnetic in r²SCAN+rVV10, unlike the real metal; the moments lower that metal by about 40 meV per Y atom), rhombohedral Sb and black P (measured enthalpies usually start from red P or else from white P, which lies higher).", "No lower state came from starting with parallel spins.", "Its electrons could fill whole bands, but these overlap the next by at least 0.83 eV."], "on_the_method": {"known_error": "On compounds with a large volume per atom in our tests, it missed measured formation enthalpies by 0.06 eV per atom and volumes by 1.7% on average. Its competing phases and elements may have used any of our builds. Put on one zero, their energies agreed within 0.13 meV per atom in nine of ten, but about one magnetic run in fifty ended in another state."}}, "run_times": {"relaxation_and_ground_state": ["The learned potential PET-MAD, first guess at the structure, which DFT may not use (10 atoms): 9 s on 4 vCPUs (AMD EPYC).", "r²SCAN+rVV10 single point, 5 runs (10 atoms): from 7 s (128 k-points, light settings) to 17 s (128 k-points, spin-polarised, light settings) on 4 vCPUs (AMD EPYC), summing to 66 s.", "r²SCAN+rVV10 relaxation (10 atoms, 144 k-points, 5 steps): 12 s on 16 vCPUs (AMD EPYC).", "r²SCAN+rVV10 single point with band energies (10 atoms, 243 k-points, bands at 91 k-points): 13 s on 16 vCPUs (AMD EPYC).", "r²SCAN+rVV10 single point with density of states (10 atoms, 81 k-points, 648-point k-mesh for the density of states): 7 s on 16 vCPUs (AMD EPYC).", "r²SCAN+rVV10+SOC single point with density of states (10 atoms, 81 k-points, 648-point k-mesh for the density of states): 21 s on 16 vCPUs (AMD EPYC).", "Together these used 19 vCPU-minutes."]}}